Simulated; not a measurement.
{"formula": "Y3TiO5(OH)3", "space_group": "P2_1/m", "property": "relaxed structure and formation energy", "method": {"name": "r²SCAN", "program": "dft", "known_error": "On oxides and halides in our tests, it missed measured formation enthalpies by 0.07 eV per atom and volumes by 1% on average. Its competing phases and elements may have used any of our builds. Put on one zero, their energies agreed within 0.13 meV per atom in nine of ten, but about one magnetic run in fifty ended in another state."}, "notes": ["A learned potential took the relaxation's first steps, and DFT finished it. No distortion of lower symmetry was looked for, except any that an order of spins or orbitals brings, so the crystal may be unstable against one.", "The hull is built from a list of measured and predicted phases of these elements, in the same method. Most of those were relaxed by a learned potential and then loosely by DFT, which in a few left the potential's cell as it was.", "In our tests the cohesive energies of 22 transition metals missed by 0.4 eV per atom on average, and a compound carries its elements' errors in proportion.", "The formation energy leaves out zero-point energy, which matters with so much hydrogen.", "A label such as Y1 counts that element's sites, in the structure's order.", "Our list of phases has no other structure of this formula, so none was compared.", "In a wide-gap oxide of Ti, V, Nb, Ta, Mo or W, the gap in r²SCAN is typically 0 to 15% below the measured edge of absorption, by our tests."], "values": {"formation_energy_eV_per_atom": -2.993, "energy_above_hull_meV_per_atom": 0, "cohesive_energy_eV_per_atom": 6.11, "band_gap_eV": 4.45, "gap_is_direct": false, "least_direct_gap_eV": 4.47, "density_g_per_cm3": 4.52, "volume_Å3_per_atom": 10.91, "magnetic_order": "none", "dimensions_of_bonding": 3, "is_polar": false, "nearest_neighbours_Å": {"O–H": 0.97, "Ti–O": 1.78, "Y–O": 2.22}, "neighbours": {"Y1": "8 O at 2.29 to 2.56 Å", "Y2": "7 O at 2.22 to 2.47 Å [1 more O at 3.33 Å]", "Ti": "5 O (1 at 1.78, 2 at 1.92 and 2 at 1.94 Å) [TiO₅ square pyramid]", "O1 and O4": "1 H at 0.97 Å and 3 Y at 2.25 to 2.56 Å", "O2": "1 Ti at 1.78 Å and 1 Y at 2.29 Å", "O3 and O5": "1 Ti at 1.92 to 1.94 Å and 3 Y at 2.22 to 2.39 Å", "H1": "1 O at 0.97 Å, facing 1 O at 1.91 Å (O–H···O 162°)", "H2": "1 O at 0.97 Å, facing 1 O at 2.21 Å (O–H···O 152°)"}, "shortest_distances_of_other_pairs_Å": {"Y–Ti": 3.29, "Y–Y": 3.56}, "lowest_mixture_of_other_formulas": [{"formula": "Y2TiO5", "space_group": "Pnma", "share_of_atoms": 0.533, "formation_energy_eV_per_atom": -3.742, "structure_is_from": "the Materials Project"}, {"formula": "Y(OH)3", "space_group": "P6_3/m", "share_of_atoms": 0.467, "formation_energy_eV_per_atom": -2.104, "structure_is_from": "the Materials Project"}], "energy_above_that_mixture_meV_per_atom": -15}, "structure": {"cell": {"a": 5.553, "b": 10.35, "c": 5.901, "beta": 105.2}, "sites": [["Y", "2e", 0.2245, 0.25, 0.1985], ["Y", "4f", 0.3168, 0.0398, 0.6966], ["Ti", "2e", 0.8106, 0.25, 0.5341], ["O", "2e", 0.4326, 0.25, 0.8945], ["O", "2e", 0.9306, 0.25, 0.8444], ["O", "4f", 0.0029, 0.6241, 0.5952], ["O", "4f", 0.2721, 0.0184, 0.0633], ["O", "4f", 0.4607, 0.6294, 0.5411], ["H", "2e", 0.6122, 0.25, 0.9133], ["H", "4f", 0.1582, 0.5477, 0.0869]], "relaxed_in": "r²SCAN", "before_relaxation": {"source": "a guess, made by putting other elements into another crystal's structure, and relaxing or resizing it with learned potentials", "space_group": "P2_1/m", "cell": {"a": 5.557, "b": 10.356, "c": 5.91, "beta": 105.19}, "sites": [["Y", "2e", 0.2249, 0.25, 0.1965], ["Y", "4f", 0.3169, 0.0401, 0.6971], ["Ti", "2e", 0.8095, 0.25, 0.5347], ["O", "2e", 0.4324, 0.25, 0.8933], ["O", "2e", 0.9312, 0.25, 0.8441], ["O", "4f", 0.0031, 0.6245, 0.5943], ["O", "4f", 0.272, 0.0191, 0.0635], ["O", "4f", 0.4608, 0.6293, 0.5416], ["H", "2e", 0.6115, 0.25, 0.9103], ["H", "4f", 0.1587, 0.5459, 0.0916]]}}, "notes_on_the_results": {"notes": ["Through its 8 O, Y1 shares edges with 6 Y and 2 Ti, and corners with 2 Y and 1 Ti. Through its 7 O, Y2 shares edges with 6 Y and 1 Ti, and corners with 2 Y and 2 Ti. Through its 5 O, Ti shares edges with 4 Y, and corners with 5 Y.", "The formation energy is relative to hcp Y (ferromagnetic in r²SCAN, unlike the real metal; the moments lower that metal by about 40 meV per Y atom), ω-Ti (lower in r²SCAN than its usual form), O₂ molecules and H₂ molecules.", "The relaxed crystal is itself among the listed phases, one built by analogy with a form of Y₃VO₈H₃.", "No moments survive from a start with parallel spins.", "The band gap is indirect, from the zone-boundary point k = (0, 0, 0.5) to Γ. The least direct gap lies at the zone-boundary point k = (0, 0, 0.5). Here k is in the reciprocal axes of the conventional cell."]}, "run_times": {"relaxation_and_ground_state": ["The learned potential PET-MAD, first guess at the structure, which DFT may not use (30 atoms): 11 s on 4 vCPUs (AMD EPYC).", "r²SCAN single point, 2 runs (30 atoms): 12 s (32 k-points, spin-polarised) and 15 s (126 k-points) on 16 vCPUs (Intel Xeon).", "r²SCAN relaxation (30 atoms, 32 k-points, 5 steps): 9 s on 16 vCPUs (Intel Xeon).", "r²SCAN single point with band energies, 2 runs (30 atoms, 32 k-points): 9 s (bands at 32 k-points) and 25 s (bands at 95 k-points) on 16 vCPUs (Intel Xeon).", "Together these used 19 vCPU-minutes."]}}